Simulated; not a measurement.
{"material": "amorphous SiO₂/largely crystalline HfO₂ with an oxide layer of 75% Ra and 25% Y", "family": "dipole layers between amorphous silica and largely crystalline hafnia", "design": {"dopant": "Ra", "codopant": "Y", "share": 25}, "added_cations_1e14_per_cm2": {"Ra": 5.44, "Y": 1.81}, "method": "Learned potentials made this structure. NEP89 quenched the two films, and PET-MAD relaxed them, and then, with every mass set to 25 u, melted the middle of the stack at 5000 K, held it at 3200 K for 4.5 ps, cooled it to 1400 K in 9 ps and then to 100 K, and relaxed it. r²SCAN at 500 eV (PAW, Γ point, dipole correction) then relaxed it for up to 12 steps, towards 0.12 eV/Å. Atoms tagged 0 stayed where the potentials put them, and those tagged 2 moved as one body. The undoped stacks' and crystalline oxides' values were calculated beforehand in the DFT code, with the same PAW files. A threshold shift is the vacuum step of a blank, which is the same stack with a layer of HfO₂, less this stack's.", "check_against_measurements": "This method missed its check: for six elements, differences between mean shifts were 0.32 V off, where 0.25 was allowed and predicting no change gives 0.44. That supports a large change's direction, and not its size. The other quantities are unchecked. No measured shift was compared for Ra. Measured with Y alone, in other stacks: −0.14 V for 0.1 nm of its oxide, and −0.22 V for 0.7 nm (Zheng et al., IEEE Transactions on Electron Devices, 2022).", "limits": "There is no silicon channel, gate metal or fixed charge, and the layer was put at the interface by hand. The potentials have no explicit long-range electrostatics. PET-MAD's energies favour large dipoles more than r²SCAN's do, so it probably exaggerates differences between layers. The slab's free faces can set its gap. The melt's height is fixed by an assumed volume for each oxide, which the added thickness mostly repeats.", "note": "This is one small glass. Its step scatters from glass to glass by 0.6 to 1.2 V, depending on the layer, so only the mean of many is a prediction. A state's shares are as the DFT code divides it among the atoms, and another division would give other shares.", "zero_of_the_shifts": "The blank only adds HfO₂ to HfO₂, which should shift nothing, yet its vacuum step lies 0.26 ± 0.05 V from that of the stack with no layer, for an unknown cause. So the zero of these shifts is unsure by about that much, and those from the blank were mostly more negative than the measured ones.", "threshold_shift_of_all_cells_V": {"mean": -0.952, "standard_error": 0.089, "cells": 128, "mean_from_the_stack_with_no_layer": -0.687}, "r2SCAN": {"vacuum_step_hafnia_less_silica_eV": -1.267, "slab_gap_eV": 3.008, "highest_filled_state_shares": {"Si": 0.0, "O": 0.89, "Hf": 0.0, "Ra": 0.08, "Y": 0.02}, "lowest_empty_state_shares": {"Si": 0.0, "O": 0.39, "Hf": 0.61, "Ra": 0.0, "Y": 0.0}, "threshold_shift_V": 0.646, "largest_force_left_eV_per_angstrom": 0.136, "dopants": {"Ra": {"effective_coordination_number": 7.08, "oxygen_bond_angstrom": 2.862, "share_of_its_oxygens_on_Si": 0.55, "share_of_its_oxygens_on_Hf": 0.58}, "Y": {"effective_coordination_number": 4.22, "oxygen_bond_angstrom": 2.2, "share_of_its_oxygens_on_Si": 0.89, "share_of_its_oxygens_on_Hf": 0.0}}, "Si_O_Si_bridges": 40, "oxygens_on_one_Si": 16, "O_O_bonds": 0}, "structure_from_the_learned_potentials": {"cell_angstrom": [10.5, 10.5, 30.0], "elements": "Si O O Si Si O O O O Si O O O Si O Si O Si O O O O Si O Si Si Si Si O O Si O O O Si Si Si Si O O O O Si O O O Si O O O O O O O O Si O O O O O O O O O Si O Si O Si O Si O O O Hf O O Hf O Hf Hf Hf O O Hf Hf O Hf O O O Hf O Hf O O O O O Hf Hf O O Hf O Hf O O O O O O Hf Hf O O Hf O O O O O Hf O Hf O O O Hf O Hf O O O Hf Hf O O Hf O O O O O O O Ra Y O Y O O O Ra Ra Ra O Ra O Ra", "tags": "01111010111010101101110001110011001101001000010100111111110111100010000121221121212121122221121111212221221111211112212212112222221221121211212111111111111111111", "positions_angstrom": [[6.169, 8.598, 8.533], [0.423, 9.477, 15.109], [9.551, 3.129, 9.76], [10.386, 10.02, 11.087], [6.62, 5.026, 15.825], [3.147, 6.063, 6.774], [5.691, 3.942, 10.887], [7.966, 6.501, 6.031], [2.608, 7.599, 11.234], [5.595, 8.651, 11.499], [6.057, 6.446, 16.568], [3.481, 0.656, 8.194], [7.018, 5.266, 14.266], [1.668, 5.991, 7.464], [4.192, 9.513, 11.845], [1.436, 3.488, 6.165], [9.532, 6.894, 13.183], [0.1, 0.358, 14.156], [7.749, 8.847, 8.725], [8.996, 4.751, 11.783], [5.126, 1.315, 10.194], [1.526, 9.99, 11.248], [9.06, 3.06, 6.511], [9.16, 4.525, 7.155], [2.323, 1.757, 8.382], [9.754, 3.326, 11.36], [9.526, 6.327, 11.729], [2.403, 3.492, 10.928], [2.502, 4.258, 5.152], [5.231, 5.897, 5.374], [8.79, 7.847, 9.475], [0.409, 6.15, 10.961], [0.892, 1.212, 8.903], [1.892, 6.64, 8.944], [1.929, 6.373, 10.511], [2.562, 5.822, 15.796], [6.396, 6.218, 6.518], [2.661, 9.023, 11.954], [6.425, 4.864, 7.455], [9.197, 1.808, 7.544], [3.8, 6.688, 15.281], [5.918, 7.503, 7.374], [6.14, 3.351, 6.878], [2.119, 2.193, 6.829], [5.834, 2.175, 7.948], [2.687, 2.923, 9.438], [3.899, 4.96, 5.802], [1.446, 1.204, 14.113], [10.445, 3.09, 5.57], [4.702, 3.563, 6.129], [9.379, 1.141, 14.841], [5.82, 2.044, 12.681], [0.903, 3.342, 11.556], [9.089, 2.38, 12.418], [2.766, 5.059, 10.906], [5.117, 2.51, 11.314], [3.514, 2.726, 11.837], [9.498, 0.623, 10.234], [7.493, 2.953, 5.996], [7.999, 4.627, 16.706], [5.476, 8.149, 9.918], [9.977, 8.658, 10.267], [7.828, 5.751, 19.639], [9.209, 6.753, 8.362], [0.376, 6.528, 6.544], [5.028, 0.92, 8.612], [6.885, 9.567, 11.708], [9.854, 1.72, 9.027], [5.696, 10.062, 8.112], [9.309, 6.097, 6.914], [1.32, 4.409, 7.525], [1.793, 8.581, 15.016], [7.309, 10.048, 23.03], [5.705, 7.287, 12.37], [2.055, 2.312, 24.796], [5.559, 3.684, 23.32], [7.297, 8.509, 19.201], [9.241, 0.829, 20.785], [3.811, 6.267, 24.423], [4.19, 8.021, 18.826], [2.059, 3.682, 23.323], [5.533, 9.731, 19.2], [9.058, 8.934, 23.323], [1.797, 1.046, 20.388], [5.561, 5.122, 24.847], [7.466, 2.171, 20.696], [8.891, 9.817, 19.464], [7.307, 7.522, 22.839], [0.311, 6.269, 24.423], [0.306, 7.521, 22.839], [9.058, 7.564, 24.796], [9.132, 8.358, 21.109], [0.244, 2.226, 20.8], [5.56, 10.372, 24.846], [3.816, 7.396, 20.764], [5.544, 9.505, 17.163], [9.025, 3.438, 21.228], [7.688, 3.082, 18.933], [2.056, 7.562, 24.798], [2.661, 5.867, 17.47], [2.058, 8.933, 23.324], [7.31, 6.269, 24.422], [3.803, 7.521, 22.84], [0.193, 5.029, 17.264], [0.309, 1.02, 24.421], [0.309, 10.047, 23.033], [3.514, 2.162, 20.61], [7.083, 0.508, 19.529], [2.856, 9.025, 16.17], [0.15, 3.256, 19.041], [0.305, 2.27, 22.837], [2.132, 8.622, 21.2], [9.032, 7.433, 16.928], [0.21, 7.075, 17.486], [7.163, 7.228, 20.727], [9.059, 10.372, 24.846], [3.802, 2.27, 22.837], [0.534, 7.504, 20.716], [0.31, 4.798, 23.034], [2.059, 10.371, 24.847], [10.446, 6.023, 19.418], [5.556, 2.314, 24.792], [2.295, 6.165, 20.268], [4.526, 7.84, 16.832], [2.062, 5.121, 24.848], [3.809, 1.02, 24.421], [9.056, 2.314, 24.792], [3.809, 4.797, 23.033], [5.556, 7.563, 24.795], [9.059, 3.684, 23.321], [5.412, 6.201, 20.805], [7.31, 1.02, 24.419], [3.808, 10.046, 23.033], [9.54, 0.25, 17.93], [5.535, 2.94, 20.987], [5.558, 8.934, 23.322], [1.683, 4.659, 18.992], [7.304, 2.273, 22.836], [1.936, 3.551, 21.156], [8.989, 4.58, 18.538], [9.06, 5.122, 24.846], [5.482, 8.798, 21.118], [7.31, 4.799, 23.031], [1.285, 7.048, 15.553], [3.138, 3.264, 18.894], [4.291, 0.73, 19.44], [2.218, 4.439, 15.113], [10.101, 4.012, 14.689], [7.596, 0.74, 12.858], [0.325, 8.585, 18.989], [6.63, 5.42, 12.072], [5.588, 3.799, 16.053], [6.816, 10.478, 14.622], [2.312, 8.729, 13.516], [3.865, 2.212, 14.564], [5.425, 4.56, 18.693], [7.8, 8.073, 14.719], [9.931, 10.191, 12.683], [1.622, 0.42, 17.8], [8.278, 6.901, 10.758], [7.455, 1.237, 16.642]]}, "structure_after_r2SCAN": {"cell_angstrom": [10.5, 10.5, 30.0], "elements": "Si O O Si Si O O O O Si O O O Si O Si O Si O O O O Si O Si Si Si Si O O Si O O O Si Si Si Si O O O O Si O O O Si O O O O O O O O Si O O O O O O O O O Si O Si O Si O Si O O O Hf O O Hf O Hf Hf Hf O O Hf Hf O Hf O O O Hf O Hf O O O O O Hf Hf O O Hf O Hf O O O O O O Hf Hf O O Hf O O O O O Hf O Hf O O O Hf O Hf O O O Hf Hf O O Hf O O O O O O O Ra Y O Y O O O Ra Ra Ra O Ra O Ra", "tags": "01111010111010101101110001110011001101001000010100111111110111100010000121221121212121122221121111212221221111211112212212112222221221121211212111111111111111111", "positions_angstrom": [[6.169, 8.598, 8.533], [0.028, 9.109, 14.998], [9.508, 3.126, 9.723], [10.36, 9.993, 11.034], [6.308, 4.738, 15.681], [3.147, 6.063, 6.774], [5.489, 4.083, 10.554], [7.966, 6.501, 6.031], [2.611, 7.6, 11.172], [5.516, 8.576, 11.511], [5.656, 6.087, 16.437], [3.481, 0.656, 8.194], [6.826, 5.093, 14.191], [1.668, 5.991, 7.464], [4.124, 9.449, 11.925], [1.436, 3.488, 6.165], [9.211, 6.744, 13.242], [-0.274, 0.056, 14.15], [7.749, 8.847, 8.725], [8.947, 4.692, 11.708], [5.138, 1.324, 10.191], [1.504, 10.003, 11.238], [9.06, 3.06, 6.511], [9.16, 4.525, 7.155], [2.323, 1.757, 8.382], [9.71, 3.267, 11.329], [9.406, 6.293, 11.764], [2.35, 3.486, 10.894], [2.502, 4.258, 5.152], [5.231, 5.897, 5.374], [8.79, 7.846, 9.468], [0.355, 6.263, 11.085], [0.892, 1.212, 8.903], [1.892, 6.64, 8.944], [1.851, 6.386, 10.522], [2.23, 5.514, 15.524], [6.396, 6.218, 6.518], [2.578, 8.978, 11.961], [6.425, 4.864, 7.455], [9.197, 1.808, 7.544], [3.423, 6.448, 14.991], [5.918, 7.503, 7.374], [6.14, 3.351, 6.878], [2.119, 2.193, 6.829], [5.834, 2.175, 7.948], [2.671, 2.956, 9.393], [3.899, 4.96, 5.802], [0.984, 0.981, 14.453], [10.445, 3.09, 5.57], [4.702, 3.563, 6.129], [8.81, 0.642, 14.645], [5.944, 2.474, 12.488], [0.855, 3.264, 11.5], [9.046, 2.292, 12.363], [2.649, 5.056, 10.92], [5.077, 2.663, 11.151], [3.491, 2.72, 11.753], [9.479, 0.61, 10.191], [7.493, 2.953, 5.996], [7.647, 4.258, 16.592], [5.431, 8.171, 9.903], [10.019, 8.664, 10.15], [7.449, 5.364, 19.494], [9.209, 6.753, 8.362], [0.376, 6.528, 6.544], [5.028, 0.92, 8.612], [6.808, 9.475, 11.778], [9.854, 1.72, 9.027], [5.696, 10.062, 8.112], [9.309, 6.097, 6.914], [1.32, 4.409, 7.525], [1.428, 8.26, 14.902], [6.878, 9.549, 22.86], [5.624, 7.185, 12.338], [1.624, 1.813, 24.626], [5.128, 3.185, 23.15], [6.888, 8.096, 19.021], [8.85, 0.428, 20.55], [3.38, 5.768, 24.253], [3.812, 7.601, 18.68], [1.628, 3.183, 23.152], [5.118, 9.307, 18.991], [8.627, 8.435, 23.153], [1.365, 0.641, 20.139], [5.13, 4.623, 24.676], [7.051, 1.75, 20.496], [8.484, 9.422, 19.236], [6.876, 7.023, 22.669], [-0.12, 5.77, 24.253], [-0.125, 7.022, 22.668], [8.628, 7.064, 24.626], [8.697, 7.934, 20.966], [-0.145, 1.833, 20.603], [5.13, 9.873, 24.676], [3.407, 6.974, 20.579], [5.177, 9.053, 16.963], [8.617, 3.002, 21.083], [7.324, 2.712, 18.795], [1.625, 7.063, 24.628], [2.414, 5.539, 17.202], [1.627, 8.434, 23.154], [6.88, 5.77, 24.252], [3.372, 7.022, 22.67], [-0.104, 4.719, 17.088], [-0.122, 0.52, 24.25], [-0.122, 9.548, 22.862], [3.082, 1.724, 20.383], [6.648, 0.104, 19.347], [2.372, 8.633, 16.176], [-0.228, 2.899, 18.848], [-0.126, 1.772, 22.666], [1.708, 8.16, 21.059], [8.634, 7.0, 16.718], [-0.177, 6.786, 17.275], [6.744, 6.827, 20.547], [8.628, 9.873, 24.676], [3.371, 1.772, 22.667], [0.092, 7.108, 20.52], [-0.12, 4.299, 22.863], [1.628, 9.872, 24.677], [10.057, 5.644, 19.228], [5.125, 1.815, 24.622], [1.907, 5.749, 20.029], [4.094, 7.417, 16.677], [1.631, 4.622, 24.678], [3.378, 0.521, 24.251], [8.625, 1.815, 24.622], [3.378, 4.298, 22.863], [5.126, 7.064, 24.624], [8.628, 3.186, 23.15], [5.001, 5.792, 20.639], [6.879, 0.521, 24.249], [3.377, 9.548, 22.863], [9.041, -0.18, 17.673], [5.113, 2.49, 20.821], [5.127, 8.436, 23.152], [1.303, 4.329, 18.683], [6.873, 1.774, 22.666], [1.529, 3.075, 21.048], [8.619, 4.227, 18.38], [8.629, 4.623, 24.676], [5.054, 8.384, 20.953], [6.879, 4.3, 22.86], [0.922, 6.693, 15.327], [2.705, 2.887, 18.723], [3.856, 0.298, 19.204], [1.882, 4.136, 14.869], [9.731, 3.905, 14.56], [7.335, 0.784, 12.823], [-0.142, 8.218, 18.834], [6.5, 5.261, 12.035], [5.296, 3.488, 15.816], [6.01, 10.76, 14.358], [2.08, 8.629, 13.477], [3.752, 1.8, 14.295], [5.031, 4.196, 18.509], [7.326, 8.095, 14.627], [9.829, 10.036, 12.58], [1.136, 0.272, 17.43], [8.256, 6.92, 10.731], [6.95, 1.095, 16.553]]}, "run_times": ["melt and quench of 2 cells with the learned potential PET-MAD, 64 runs (161 atoms): 4,298 to 8,013 s each on 4 vCPUs (AMD EPYC).", "r²SCAN relaxation, 128 runs (161 atoms): 317 to 2,439 s each on 16 vCPUs (AMD EPYC, Intel Xeon).", "HSE06 single point, 4 runs (161 atoms): 705 to 939 s each on 16 vCPUs (AMD EPYC, Intel Xeon)."]}